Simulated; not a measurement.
{"formula": "C8H10Cl2N6Zn", "space_group": "C2/c", "property": "spin–orbit splittings at the band edges", "method": {"name": "r²SCAN with spin–orbit coupling", "program": "dft", "known_error": "In our tests on 11 semiconductors with no atom heavier than tellurium, r²SCAN's split-off energies were typically 5% under the measured ones (in Carrier and Wei, arXiv:cond-mat/0403409), while its gaps are usually too narrow, and its spin splittings have had only one test against measurement (Sakano et al., arXiv:1205.3005)."}, "notes": ["The bands, and so the gap, were made self-consistent with spin–orbit coupling, with no atom moved.", "The crystal has an inversion, which with time reversal keeps every level twofold, so no band's spins are split.", "Coordinates of k are in the reciprocal axes of the conventional cell.", "The remaining notes are on the crystal's structure and ground state.", "In a crystal of molecules, the gap in r²SCAN+rVV10 was typically 35 to 45% narrower than by G₀W₀ in our tests."], "structure": {"cell": {"a": 10.456, "b": 12.784, "c": 8.779, "beta": 97.74}, "sites": [["Zn", "4e", 0, 0.2515, 0.25], ["C", "8f", 0.0717, 0.3774, 0.9848], ["C", "8f", 0.1729, 0.1175, 0.9109], ["C", "8f", 0.2402, 0.3397, 0.1755], ["C", "8f", 0.2232, 0.0792, 0.0553], ["N", "8f", 0.054, 0.3783, 0.5674], ["N", "8f", 0.1126, 0.3364, 0.1259], ["N", "8f", 0.1522, 0.4184, 0.8923], ["H", "8f", 0.0853, 0.4045, 0.6763], ["H", "8f", 0.0706, 0.1148, 0.8713], ["H", "8f", 0.1174, 0.3371, 0.5142], ["H", "8f", 0.1603, 0.0472, 0.1324], ["H", "8f", 0.2297, 0.1942, 0.7121], ["Cl", "8f", 0.1283, 0.1522, 0.4158]], "relaxed_in": "r²SCAN+rVV10", "starting_structure": "a measured one from the Crystallography Open Database"}, "values": {"r²SCAN_gap_without_the_coupling_eV": 3.11, "r²SCAN_gap_with_the_coupling_eV": 3.11, "valence_top_at": "near k = (0.1, 0, 0.32)", "conduction_bottom_at": "zone-boundary point k = (0, 1, 0)", "valence_spin_splitting_meV": 0, "valence_spin_splitting_coefficient_α_eV_Å": 0, "conduction_spin_splitting_meV": 0, "conduction_spin_splitting_coefficient_α_eV_Å": 0}, "ground_state": {"method": "r²SCAN+rVV10", "program": "dft", "energy_above_hull_meV_per_atom": 152, "magnetic_order": "none"}, "notes_on_the_results": {"notes": ["Without the coupling, neither edge is a threefold level that lies clear of the other bands, so no split-off energy is given.", "The remaining notes are on the crystal's structure and ground state.", "Its volume ends 8% smaller than in the measured structure from which it began. The calculation leaves out thermal and zero-point expansion."]}, "run_times": {"this_property": ["r²SCAN single point, 2 runs (54 atoms): 8 s (75 k-points) and 9 s (24 k-points) on 16 vCPUs.", "r²SCAN single point with band energies, 3 runs (54 atoms, 24 k-points): from 6 s (bands at 21 k-points) to 32 s (bands at 53 k-points) on 16 vCPUs, summing to 55 s.", "r²SCAN+SOC single point with band energies (54 atoms, 24 k-points, with a search for the band edges over many further k-points): 13 s on 16 vCPUs (AMD EPYC).", "Together these used 23 vCPU-minutes."]}}